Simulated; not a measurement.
{"formula": "AuAlTe2", "space_group": "Cc", "property": "spontaneous polarisation and its reversal", "method": {"name": "r²SCAN+rVV10, by the Berry phase along a path from a relaxed non-polar structure, at 0 K", "program": "The DFT code, with our own scripts for that structure, the path, the branch and the barrier", "known_error": "In our tests on 22 ferroelectric phases, the polarisation at 0 K was typically 28% from the one measured at finite temperature and usually too high, by half or more in all five with barriers under 5 meV per atom. At worst it was 6.6 times the measured one in SrBi₂Ta₂O₉ and 3.5 times in Sn₂P₂S₆, or 1.9 and 2.3 times other published values, which we took up only after seeing those misses. No measurement tests the barrier or the field."}, "notes": ["The polarisation by this route is the change from the reference, a non-polar structure halfway to the reversed crystal, on the one branch that the Berry phase follows over 6 points of a path from there to the crystal, which are interpolated and not relaxed. It is the charge that this route carries, and one that moves other atoms, or turns whole molecules, can give another size or the opposite sign.", "The components add as vectors along the cell's oblique axes, and so aren't projections.", "The reference was relaxed with its symmetry held, and is given with its own axes, origin and order of sites.", "The shifts of the crystal's sites run from the reference to the crystal, and are measured from the mean of the Te atoms.", "References were sought only in the crystal's primitive cell. An antipolar order that needs a larger cell wasn't tried, and could lie far lower, even below the crystal.", "The values leave out spin–orbit coupling.", "The remaining notes are on the crystal's structure and ground state.", "Without spin–orbit coupling, a narrow gap in r²SCAN+rVV10 of a compound of Sb, Te, Hg or Tl can be too wide as well as too narrow.", "With spin–orbit coupling a gap in r²SCAN+rVV10 is usually too narrow, so it needn't be nearer the real one than the gap without."], "caution": "Some of these results are doubtful; see the notes after them.", "values": {"spontaneous_polarisation_μC_per_cm2": null, "switching_barrier_upper_bound_meV_per_atom": 29.1, "polar_well_depth_upper_bound_meV_per_atom": -37.1, "ideal_switching_field_upper_bound_MV_per_cm": null, "polarisation_by_this_route_μC_per_cm2": 11.6, "its_components_along_the_axes_μC_per_cm2": {"a": -10.9, "c": -14.9}, "quanta_between_branches_μC_per_cm2": {"a": 56.3, "c": 42.0}, "shifts_along_the_polarisation_Å": {"Au": 0.91, "Al": 0.01, "Te1": 0.1, "Te2": -0.1}, "reference_band_gap_eV": 1.1, "reference_energy_above_the_crystal_meV_per_atom": 20.9, "reference_structure": {"space_group": "Ibam", "cell": {"a": 5.447, "b": 12.851, "c": 6.508}, "sites": [["Au", "4a", 0, 0, 0.25], ["Al", "4b", 0.5, 0, 0.25], ["Te", "8j", 0.2186, 0.3626, 0]]}}, "structure": {"cell": {"a": 8.422, "b": 11.79, "c": 6.274, "beta": 129.71}, "sites": [["Au", "4a", 0, 0.2252, 0], ["Al", "4a", 0.0974, 0.243, 0.6879], ["Te", "4a", 0.332, 0.0997, 0.1369], ["Te", "4a", 0.3643, 0.3815, 0.7409]], "relaxed_in": "r²SCAN+rVV10", "starting_structure": "a calculated one from the Alexandria database"}, "ground_state": {"method": "r²SCAN+rVV10", "program": "dft", "energy_above_hull_meV_per_atom": 44, "magnetic_order": "none"}, "notes_on_the_results": {"notes": ["The polarisation is given as this route's and not as the crystal's, since another route gives a different one, and might be the easier if the paths were relaxed.", "The path has a hump, 55% of the way from the crystal to the reference. It may be far smaller or absent on a better path, and another route could be easier. Without the hump, the barrier would be the reference's own height.", "No switching field is given, since the polarisation, as interpolated over 4 even steps, grows only slowly along part of the path, or falls there.", "The path has a gap at every point that was calculated.", "Another reference, in space group Ibam, lies 37.1 meV per atom below the crystal, so the crystal is at best metastable, and its polar well's depth is negative by at least that much. Its unrelaxed path's barrier is 50.2 meV per atom from the crystal's side and 87.3 from that lower structure's. By that route the polarisation would be 14.2 μC/cm² along [1 0 0.47], since other atoms end in other places, and so more or less charge is carried across the crystal.", "The search went on to far references, which take a large shear, or a shift of over 1.2 Å for some atom or 0.56 Å as a root mean square, but any that DFT was given couldn't be relaxed, or changed too far as it relaxed.", "The remaining notes are on the crystal's structure and ground state.", "Another structure of this formula, one from OQMD in space group Ibam, lies 37 meV per atom below the crystal."]}, "run_times": {"this_property": ["r²SCAN+rVV10 relaxation, 5 runs (8 atoms): from 14 s (36 k-points, 9 steps) to 50 s (36 k-points, 21 steps) on 4 vCPUs, summing to 2.3 min.", "r²SCAN+rVV10 relaxation, 7 runs (8 atoms): from 10 s (192 k-points, 4 steps) to 30 s (6×6×6 k-mesh, 11 steps) on 16 vCPUs (AMD EPYC), summing to 2.4 min.", "r²SCAN+rVV10 single point with band energies, 5 runs (8 atoms, 48 k-points): from 6 s (bands at 4 k-points) to 16 s (bands at 62 k-points) on 4 vCPUs, summing to 52 s.", "r²SCAN+rVV10 single point with Berry-phase polarisation, 2 runs (8 atoms, 6×6×6 k-mesh): 14 s each on 4 vCPUs (AMD EPYC).", "r²SCAN+rVV10 single point with Berry-phase polarisation, 9 runs (8 atoms, 6×6×6 k-mesh): 7 to 10 s each on 16 vCPUs (AMD EPYC), summing to 82 s.", "The learned potential PET-OMat, screening of polarisation-switching paths (8 atoms, 2 paths): 14 s on 4 vCPUs (AMD EPYC).", "r²SCAN+rVV10 single point (8 atoms, 448 k-points): 10 s on 16 vCPUs (AMD EPYC).", "Together these used 79 vCPU-minutes."]}}